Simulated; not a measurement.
{"title": "HF replacing NH₂ on (*O)₃Si(NH₂), with H₂O as the proton's relay, on α-cristobalite SiO₂(101) with 4.9 NH₂ per nm²", "sort": "exchange of an end group", "process": "chemical etching, by neutral molecules or atoms in a vacuum, with no ions, light or solvent", "equation": "(*O)₃Si(NH₂) + HF(g) + H₂O(g) → (*O)₃SiF + H₂O(g) + NH₃(g)", "notation": "A star marks an atom that is bound to the rest of the solid, a dot a dangling bond, and (g) one molecule or atom in the gas.", "surface": "α-cristobalite SiO₂(101) with 4.9 NH₂ per nm².", "molecules": ["HF, hydrogen fluoride", "H₂O, water"], "series": [{"series": "A molecule breaks one of a surface atom's bonds (the etchant: HF; the surface: α-cristobalite SiO₂(101) with 4.9 NH₂ per nm²; the site: 1; the bond: to NH₂; the atom's end groups: (NH₂); the atom's bonds to the solid: 3)", "what_changes": "the proton's relay", "here": "H₂O"}, {"series": "A molecule breaks one of a surface atom's bonds (the etchant: HF; the proton's relay: H₂O; the atom's end groups: (NH₂); the atom's bonds to the solid: 3; the kind of bond: an end group's)", "what_changes": "the surface and its site", "here": "α-cristobalite SiO₂(101) with 4.9 NH₂ per nm²; site 1; (*O)₃Si(NH₂); bond to NH₂"}], "method": {"slab": "The slab was cut from the bulk crystal, with two sheets of tetrahedra. Its lowest layers are held at the bulk's places, and their cut bonds are capped with H. Its top was annealed with the learned potential PET-MAD-S 1.6, and r²SCAN+rVV10 then chose among several forms. For this record DFT relaxed all but the 40 held atoms of the slab's 120 (Si₃₂N₈H₂₄O₅₆), in a periodic cell of 12.86 by 12.86 Å at 99° (1.63 nm²) that is 25 Å high. The cell's sides and the held atoms' places were set beforehand, with our DFT code, another plane-wave PAW code.", "dft": "Plane-wave PAW DFT in VASP 6.6.1, with a cutoff of 500 eV, the Γ point alone, Gaussian smearing of 0.01 eV and a dipole correction. Each gas is one molecule in a box, at the same cutoff. The PAW datasets are VASP's F_GW_new, H_GW, N_GW_new, O_GW_new and Si, whose projectors are applied in real space on slabs. Structures were converged on r²SCAN+rVV10's own forces, to 0.03 eV/Å unless a doubt says otherwise, by our optimiser, in which a learned potential only chooses the next point. Each energy is then a single point from a fresh start, with its total moment held at a whole number. Where a closed shell on a slab had orbitals that polarise easily, or a narrow gap, a start with opposed moments was tried too, and a triplet if that won, if the gap was narrow or, in r²SCAN+rVV10, if one atom had filled and empty levels close together. A molecule with a small gap was tried at other total moments. Other methods began from r²SCAN+rVV10's moments, and on a slab kept an open shell's total. The lowest state is given, and that search can miss a lower one. The values in HSE06-D3(BJ), rev-vdW-DF2 and RPBE are such single points on r²SCAN+rVV10's structures, and not those methods' own minima or saddles. RPBE has no dispersion term, so can put a state that dispersion binds, as it does a large adsorbed molecule, far too high. Short launches in RPBE start each run, seed its spins, and print the charges of r²SCAN+rVV10's orbitals, which they then hold still. Their energies and forces, of which VASP can warn, aren't used. HSE06's exact exchange is on VASP's coarser grid (PRECFOCK = Fast), which by an estimate puts about 1% of such cases off by 0.02 to 0.05 eV, or over 10% of a small value.", "search": "Paths were searched with the potential PET-MAD (PET-MAD-S 1.6, learned from r²SCAN without spin), with D3(BJ) added. From 1 choice of reacting atoms it relaxed 179 poses with the bonds half made, tried to climb from 26 of them to saddles, and drove the bonds from 16 other starts, and found 27 paths, repeats included. 8 of the lowest paths were then tried in DFT. The record gives one that runs downhill from the gas if there is one, and otherwise the lowest, preferring those without side reactions. Each saddle has a negative curvature in DFT, and was followed down on both sides. A lower path, or another reaction altogether, may exist. Any barrier between the gas and the path's start wasn't searched for in DFT. Beside those counts, a second search from 37 new starts, with another learned potential, offered DFT one further path. The lowest product was also sought by a second search, from new starts. Adsorbed forms were then sought again, by 350 relaxations on PET-MAD, this time also keeping those in which a proton passes to a base. Some began on the nearby NH₂ groups, which was only tried for hydrogen halides. DFT relaxed 2 of the new forms.", "clusters": "A value “on a cluster” is the slab's in HSE06-D3(BJ), plus the named method's less HSE06-D3(BJ)'s on H8FNO4Si, which is cut from each structure around the reacting atoms, with H on its 3 cut bonds. A gas is its own cluster. Those runs are PySCF's, all-electron and scalar-relativistic (X2C), with density fitting and no counterpoise correction. The functionals are in x2c-TZVPPall with added diffuse functions, and the VV10 and rVV10 terms are evaluated on densities that were converged without them. CCSD(T) is on restricted Hartree–Fock orbitals in x2c-TZVPPall, with a frozen core, and without the empty natural orbitals that MP2 and HSE06 hardly fill. MP2 adds those orbitals and the step to x2c-QZVPPall with diffuse functions, without extrapolating. Whatever the cluster leaves out, such as most of a molecule's binding by dispersion, stays the hybrid's. As a test of the cut, the change from r²SCAN+rVV10 to HSE06-D3(BJ) in the barrier differs by 0.06 eV between cluster and slab, or 8% of that value. In six steps of deposition, ωB97M-V's values on a cluster lay a mean 0.07 eV (6%) from its values on the whole slab in our DFT code, mostly binding more, and 0.19 eV (25%) for one adsorption.", "zero_point_terms": "They are harmonic, from the vibrations of 12 atoms at and around the reacting bonds, with all the others held. DFT's are from central differences of 0.03 Å, which soften the turning of an X–H, so that a free H₂'s or HF's reads up to about 200i cm⁻¹. "}, "known_errors": ["Where 17 saddles from the same search were set against experiments, mostly for small molecules on silicon and metals, r²SCAN+rVV10's energy from the gas was off by 0.38 eV on average (70% of their mean size), and too low in 16. Against seven measured activation energies of eliminations from silanes, halodisilanes and germanes in the gas, r²SCAN+rVV10 with zero-point terms was off by 0.18 eV on average (8%), and missed our mark on the changes between like reactions (0.28 eV off, or about 100% of their mean size). On those molecules ωB97M-V (7%) and CCSD(T) (5%) met our marks. The highest step of one atom's removal didn't predict the measured activation energies of eight whole etches of Si and SiO₂, and missed our mark. Three of those, all by halogens or their atoms, had a stage for which no path to a stable product was found, and the other five were off by 0.8 eV on average (about 80%). These checks, and any counts of repeated searches, are from calculations in our DFT code, another code. The quickest 26 of 28 steps that were searched afresh in both codes had the same sort of outcome, though in one a search found only a part of the path. Their r²SCAN+rVV10 barriers and other energies differed by a mean 0.018 eV (under 2%), and by at most 0.05 eV but for two reaction energies (0.13 and 0.28 eV), whose searches probably found different products. The other 2 weren't compared.", "In a random 44 steps with a whole barrier, a harder search from another seed moved that by a mean 0.04 eV (3%), and lowered no highest saddle by over 0.05 eV, but in two it found only a barrier 0.3 or 0.5 eV (5 or 48%) higher. Of eight with a partial or stray path, it lowered one by 1.05 eV (75% of those barriers' mean). Of 11 with no barrier, it gave a saddle in one. ", "Energies are electronic ones, extrapolated to no smearing, with no zero-point, thermal or entropy terms and no spin–orbit coupling. They hold for this slab and coverage, and the slab's size wasn't varied for this case.", "A lower adsorbed form may still lie nearby. "], "doubts": ["Some of these results are doubtful; see the notes after them."], "reacting_bonds": {"mechanism_searched": "The reacting Si atom gains F, and the N atom from which it parts gains H. The proton goes by way of H₂O, which takes it and gives up one of its own.", "site_and_mechanism": "by a relay", "bonds_to_form": ["Si81–F121", "O123–H122", "N109–H124"], "bonds_to_break": ["F121–H122", "O123–H124", "Si81–N109"]}, "outcome": "Two saddles were found on the path. The step's largest rise is from the path's end to the products apart.", "values": [{"quantity": "barrier", "definition": "The energy of saddle 1 less that of the adsorbed complex. It's the path's largest rise from a minimum to a later saddle. The path itself starts 0.28 eV above the latter, and no barrier between those two was calculated. Each method takes its own largest such value, among the sound states that it calculated, so in RPBE it's from the adsorbed complex to saddle 2.", "eV": {"r²SCAN+rVV10": 0.78, "CCSD(T) on a cluster": 0.92, "HSE06-D3(BJ)": 0.86, "rev-vdW-DF2": 0.74, "RPBE": 0.88, "ωB97M-V on a cluster": 0.84}, "agreement": "The slab's 3 methods with dispersion span 0.12 eV, or 15% of r²SCAN+rVV10's value.", "zero_point_term_to_add_eV": {"r²SCAN+rVV10": 0.01}}, {"quantity": "saddle's energy from the gas", "definition": "The energy of saddle 1 less that of the reactants apart. It's negative where the saddle lies below the gas's level. Each method takes its own largest such value, among the sound states that it calculated, so in RPBE it's from the reactants apart to saddle 2.", "eV": {"r²SCAN+rVV10": -0.59, "CCSD(T) on a cluster": -0.24, "HSE06-D3(BJ)": -0.42, "rev-vdW-DF2": -0.54, "RPBE": 0.14, "ωB97M-V on a cluster": -0.37}, "agreement": "The slab's 3 methods with dispersion agree on the sign, and span 0.17 eV, or 29% of r²SCAN+rVV10's value. RPBE, without dispersion, has the opposite sign to r²SCAN+rVV10.", "zero_point_term_to_add_eV": {"r²SCAN+rVV10": 0.21}}, {"quantity": "reverse barrier", "definition": "The energy of saddle 1 less that of the path's end. It's the largest such rise on the way back from the path's end. Each method takes its own largest such value, among the sound states that it calculated, so in RPBE it's from the path's end to saddle 2.", "eV": {"r²SCAN+rVV10": 1.03, "CCSD(T) on a cluster": 1.27, "HSE06-D3(BJ)": 1.04, "rev-vdW-DF2": 0.87, "RPBE": 1.14, "ωB97M-V on a cluster": 1.11}, "agreement": "The slab's 3 methods with dispersion span 0.17 eV, or 17% of r²SCAN+rVV10's value.", "zero_point_term_to_add_eV": {"r²SCAN+rVV10": 0.01}}, {"quantity": "largest rise", "definition": "Each method's own largest rise from one state to a later one, between the reactants and the products, among the states that it calculated. In r²SCAN+rVV10 it's from the path's end to the products apart.", "eV": {"r²SCAN+rVV10": 0.9, "CCSD(T) on a cluster": 0.92, "HSE06-D3(BJ)": 0.86, "rev-vdW-DF2": 0.81, "RPBE": 0.88, "ωB97M-V on a cluster": 0.84}, "agreement": "The slab's 3 methods with dispersion span 0.09 eV, or 10% of r²SCAN+rVV10's value.", "zero_point_term_to_add_eV": {"r²SCAN+rVV10": -0.15}}, {"quantity": "adsorption energy", "definition": "The energy of the adsorbed complex less that of the reactants apart. It's negative where the gas binds, before it reacts. Only places near the reacting sites were searched.", "eV": {"r²SCAN+rVV10": -1.37, "CCSD(T) on a cluster": -1.15, "HSE06-D3(BJ)": -1.28, "rev-vdW-DF2": -1.28, "RPBE": -0.73, "ωB97M-V on a cluster": -1.21}, "agreement": "The slab's 3 methods with dispersion agree on the sign, and span 0.09 eV, or 7% of r²SCAN+rVV10's value. RPBE, without dispersion, has the same sign as r²SCAN+rVV10.", "zero_point_term_to_add_eV": {"r²SCAN+rVV10": 0.2}}, {"quantity": "reaction energy", "definition": "The energy of the products apart less that of the reactants apart. It's negative where the step releases energy. The surface after was relaxed from this path's end, and may not be in its lowest form.", "eV": {"r²SCAN+rVV10": -0.72, "CCSD(T) on a cluster": -0.69, "HSE06-D3(BJ)": -0.63, "rev-vdW-DF2": -0.6, "RPBE": -0.78, "ωB97M-V on a cluster": -0.66}, "agreement": "The slab's 3 methods with dispersion agree on the sign, and span 0.12 eV, or 17% of r²SCAN+rVV10's value. RPBE, without dispersion, has the same sign as r²SCAN+rVV10.", "zero_point_term_to_add_eV": {"r²SCAN+rVV10": 0.04}}, {"quantity": "reaction energy to the lowest product found", "definition": "The same equation's energy, to the lowest product of a separate search over sites and conformers, which a learned potential proposed and DFT relaxed. No path to that product was calculated. This case's series take this value. Its route or site: by a relay. In it Si81 is bonded to F121, O78, O85 and O57; F121 is bonded to Si81.", "eV": {"r²SCAN+rVV10": -0.85, "HSE06-D3(BJ)": -0.76, "rev-vdW-DF2": -0.75, "RPBE": -0.91}, "agreement": "The slab's 3 methods with dispersion agree on the sign, and span 0.10 eV, or 12% of r²SCAN+rVV10's value. RPBE, without dispersion, has the same sign as r²SCAN+rVV10."}, {"quantity": "reaction energy before anything leaves", "definition": "The energy of the path's end less that of the reactants apart.", "eV": {"r²SCAN+rVV10": -1.62, "CCSD(T) on a cluster": -1.51, "HSE06-D3(BJ)": -1.46, "rev-vdW-DF2": -1.41, "RPBE": -1.0, "ωB97M-V on a cluster": -1.48}, "agreement": "The slab's 3 methods with dispersion agree on the sign, and span 0.21 eV, or 13% of r²SCAN+rVV10's value. RPBE, without dispersion, has the same sign as r²SCAN+rVV10.", "zero_point_term_to_add_eV": {"r²SCAN+rVV10": 0.2}}, {"quantity": "desorption energy of what leaves", "definition": "The energy of the products apart less that of the path's end. It includes the surface's relaxation afterwards, and no barrier to it was searched for.", "eV": {"r²SCAN+rVV10": 0.9, "CCSD(T) on a cluster": 0.82, "HSE06-D3(BJ)": 0.83, "rev-vdW-DF2": 0.81, "RPBE": 0.22, "ωB97M-V on a cluster": 0.82}, "agreement": "The slab's 3 methods with dispersion agree on the sign, and span 0.09 eV, or 10% of r²SCAN+rVV10's value. RPBE, without dispersion, has the same sign as r²SCAN+rVV10.", "zero_point_term_to_add_eV": {"r²SCAN+rVV10": -0.15}}], "rate_constants": {"about": "log₁₀ of rates in s⁻¹ over one saddle at one site, by harmonic transition-state theory. Each takes its method's energies, and r²SCAN+rVV10's quantum vibrations of the atoms that the zero-point terms cover, with those under 50 cm⁻¹ raised to that. The spread is that of the methods with dispersion. It isn't the whole error, since tunnelling, other paths, anharmonic motion and the other atoms' entropy are left out. None is given where a barrier is too low for the theory, or from a molecule that the method binds by under 3kT. They haven't been checked against measurements, and aren't rates of growth or etching.", "tables": [{"of": "From the adsorbed complex over saddle 1. The molecule can desorb instead, so this doesn't rank gases by how readily they react. Another stretch of the step rises by more than this barrier, so the whole step can be slower. In RPBE another of the path's rises is larger, so there the step can be slower than this.", "rates": [{"celsius": 25, "log10_per_second": {"r²SCAN+rVV10": -1.2, "CCSD(T) on a cluster": -3.5, "HSE06-D3(BJ)": -2.4, "rev-vdW-DF2": -0.5, "RPBE": -1.6, "ωB97M-V on a cluster": -2.2}, "spread_in_decades": 3.0}, {"celsius": 250, "log10_per_second": {"r²SCAN+rVV10": 4.4, "CCSD(T) on a cluster": 3.1, "HSE06-D3(BJ)": 3.7, "rev-vdW-DF2": 4.8, "RPBE": 4.2, "ωB97M-V on a cluster": 3.9}, "spread_in_decades": 1.7}, {"celsius": 600, "log10_per_second": {"r²SCAN+rVV10": 7.3, "CCSD(T) on a cluster": 6.5, "HSE06-D3(BJ)": 6.9, "rev-vdW-DF2": 7.5, "RPBE": 7.2, "ωB97M-V on a cluster": 7.0}, "spread_in_decades": 1.0}]}, {"of": "Backwards from the path's end over saddle 1. The molecule can desorb instead, so this doesn't rank gases by how readily they react.", "rates": [{"celsius": 25, "log10_per_second": {"r²SCAN+rVV10": -6.1, "CCSD(T) on a cluster": -10.2, "HSE06-D3(BJ)": -6.3, "rev-vdW-DF2": -3.4, "RPBE": null, "ωB97M-V on a cluster": -7.4}, "spread_in_decades": 6.8}, {"celsius": 250, "log10_per_second": {"r²SCAN+rVV10": 0.9, "CCSD(T) on a cluster": -1.4, "HSE06-D3(BJ)": 0.9, "rev-vdW-DF2": 2.5, "RPBE": null, "ωB97M-V on a cluster": 0.2}, "spread_in_decades": 3.9}, {"celsius": 600, "log10_per_second": {"r²SCAN+rVV10": 4.6, "CCSD(T) on a cluster": 3.2, "HSE06-D3(BJ)": 4.5, "rev-vdW-DF2": 5.5, "RPBE": null, "ωB97M-V on a cluster": 4.1}, "spread_in_decades": 2.3}]}]}, "notes": ["Where two minima follow each other on the path, the saddle between them wasn't located. They can differ in conformation or in bonding."], "states": {"about": "All of these are r²SCAN+rVV10's, unless a key names another method. An atom's number is its place in the cell, and a bonded neighbour is any atom within about 1.3 times the sum of the covalent radii, which at a saddle can be a mere contact. Energies count from the surface before the step, with any arriving gas far away. An imaginary wavenumber is from DFT's curvature along a direction that the optimiser's model gave, so its size is roughly a lower limit. Stiff vibrations are the harmonic ones above 1300 cm⁻¹, of the atoms around the reacting bonds alone. A slab's gap and edges are those of the whole thin slab at its k-points, surface states and underside included, so they aren't the material's own. Where a molecule has no bound empty level, its LUMO is a state of its box. The dipole is the whole cell's, and is positive where its positive end is on top. Bader's charges are from VASP's smooth valence density, in basins that critic2 found, and in tests lay up to 0.23 e from those of our DFT code (about 6% of Si's, and 10% of H's). ", "in_order": [{"state": "the surface before the step", "is": "a minimum", "lengths_Å": {"Si81–N109": 1.71}, "stiff_vibrations_per_cm": [1560, 3468, 3613], "bonded_neighbours_Å": {"Si81": "O78 1.62, O85 1.62, O57 1.63, N109 1.71", "N109": "H117 1.01, H113 1.02, Si81 1.71"}, "bader_charges_e": {"Si81": 3.21, "N109": -1.69}, "gap_eV": {"r²SCAN+rVV10": 5.43, "HSE06-D3(BJ)": 6.05}, "band_edges_from_the_vacuum_eV": {"r²SCAN+rVV10": {"highest_filled": -5.93, "lowest_empty": -0.5}, "HSE06-D3(BJ)": {"highest_filled": -6.7, "lowest_empty": -0.64}}, "dipole_e_Å": 1.29}, {"state": "the first arriving gas", "is": "a molecule of HF", "lengths_Å": {"F121–H122": 0.92}, "stiff_vibrations_per_cm": [4055], "bonded_neighbours_Å": {"F121": "H122 0.92", "H122": "F121 0.92"}, "bader_charges_e": {"F121": -0.77, "H122": 0.77}, "homo_lumo_gap_eV": {"r²SCAN+rVV10": 9.72, "HSE06-D3(BJ)": 10.73}}, {"state": "the second arriving gas", "is": "a molecule of H₂O", "lengths_Å": {"O123–H124": 0.96}, "stiff_vibrations_per_cm": [1629, 3778, 3882], "bonded_neighbours_Å": {"O123": "H124 0.96, H125 0.96", "H124": "O123 0.96"}, "bader_charges_e": {"O123": -1.25, "H124": 0.62}, "homo_lumo_gap_eV": {"r²SCAN+rVV10": 7.19, "HSE06-D3(BJ)": 7.95}}, {"state": "the adsorbed complex", "is": "a minimum off the path, the lowest that was found with the gas whole, which may lie at another site", "energy_eV": -1.37, "lengths_Å": {"O123–H122": 1.51, "F121–H122": 0.98, "O123–H124": 0.97, "H125–N109": 1.91, "F121–H107": 1.91}, "stiff_vibrations_per_cm": [1562, 1659, 2911, 3293, 3422, 3583, 3696], "bonded_neighbours_Å": {"H107": "N99 1.02", "N109": "H117 1.01, H113 1.02, Si81 1.71", "F121": "H122 0.98", "H122": "F121 0.98", "O123": "H124 0.97, H125 0.99", "H124": "O123 0.97", "H125": "O123 0.99"}, "bader_charges_e": {"H107": 0.5, "N109": -1.68, "F121": -0.83, "H122": 0.77, "O123": -1.34, "H124": 0.68, "H125": 0.67, "sum over the atoms from the gas": -0.05}, "gap_eV": {"r²SCAN+rVV10": 5.28, "HSE06-D3(BJ)": 5.96}, "dipole_e_Å": 0.72}, {"state": "the path's start", "is": "a minimum", "energy_eV": -1.09, "lengths_Å": {"Si81–F121": 4.95, "O123–H122": 1.5, "N109–H124": 1.72, "F121–H122": 0.98, "O123–H124": 1.01, "Si81–N109": 1.73}}, {"state": "saddle 1", "is": "a saddle", "energy_eV": -0.59, "lengths_Å": {"Si81–F121": 2.64, "O123–H122": 1.06, "N109–H124": 1.07, "F121–H122": 1.36, "O123–H124": 1.63, "Si81–N109": 1.8}, "angles_deg": {"H122–F121–Si81": 97, "N109–Si81–F121": 70, "F121–H122–O123": 163, "H124–O123–H122": 78, "O123–H124–N109": 164, "Si81–N109–H124": 113}, "bonded_neighbours_Å": {"Si81": "O78 1.59, O85 1.60, O57 1.64, N109 1.80", "N109": "H117 1.03, H113 1.04, H124 1.07, Si81 1.80", "F121": "none", "H122": "O123 1.06", "O123": "H125 0.96, H122 1.06", "H124": "N109 1.07"}, "bader_charges_e": {"Si81": 3.22, "N109": -1.62, "F121": -0.82, "H122": 0.68, "O123": -1.31, "H124": 0.58}, "gap_eV": {"r²SCAN+rVV10": 5.17, "HSE06-D3(BJ)": 5.87}, "dipole_e_Å": 0.9}, {"state": "intermediate 1", "is": "a minimum", "energy_eV": -1.21, "lengths_Å": {"Si81–F121": 1.73, "O123–H122": 0.98, "N109–H124": 1.02, "F121–H122": 1.74, "O123–H124": 2.04, "Si81–N109": 1.9}}, {"state": "intermediate 2", "is": "a minimum", "energy_eV": -1.37, "lengths_Å": {"Si81–F121": 1.7, "O123–H122": 0.97, "N109–H124": 1.02, "F121–H122": 3.08, "O123–H124": 2.86, "Si81–N109": 1.92}, "bonded_neighbours_Å": {"Si81": "O78 1.64, O85 1.66, O57 1.72, F121 1.70, N109 1.92", "N109": "H124 1.02, H117 1.03, H113 1.04, Si81 1.92", "F121": "Si81 1.70", "H122": "O123 0.97", "O123": "H125 0.97, H122 0.97", "H124": "N109 1.02"}, "bader_charges_e": {"Si81": 3.25, "N109": -1.51, "F121": -0.87, "H122": 0.67, "O123": -1.34, "H124": 0.48}, "gap_eV": {"r²SCAN+rVV10": 5.38, "HSE06-D3(BJ)": 6.01}, "dipole_e_Å": 1.14}, {"state": "saddle 2", "is": "a saddle", "energy_eV": -0.88, "lengths_Å": {"Si81–F121": 1.62, "O123–H122": 0.97, "N109–H124": 1.01, "F121–H122": 3.18, "O123–H124": 4.83, "Si81–N109": 2.55}, "angles_deg": {"H122–F121–Si81": 86, "N109–Si81–F121": 66, "F121–H122–O123": 72, "H124–O123–H122": 98, "O123–H124–N109": 90, "Si81–N109–H124": 99}, "stiff_vibrations_per_cm": [1631, 1663, 1664, 3360, 3522, 3578, 3720, 3783], "bonded_neighbours_Å": {"Si81": "F121 1.62, O78 1.62, O57 1.62, O85 1.63", "N109": "H113 1.01, H124 1.01, H117 1.02", "F121": "Si81 1.62", "H122": "O123 0.97", "O123": "H122 0.97, H125 0.97", "H124": "N109 1.01"}, "bader_charges_e": {"Si81": 3.25, "N109": -1.33, "F121": -0.86, "H122": 0.66, "O123": -1.32, "H124": 0.42}, "gap_eV": {"r²SCAN+rVV10": 5.23, "HSE06-D3(BJ)": 5.96}, "dipole_e_Å": 0.87}, {"state": "the path's end", "is": "a minimum", "energy_eV": -1.62, "lengths_Å": {"Si81–F121": 1.58, "O123–H122": 0.97, "N109–H124": 1.01, "F121–H122": 4.51, "O123–H124": 5.25, "Si81–N109": 4.29}, "stiff_vibrations_per_cm": [1634, 1645, 1675, 3396, 3522, 3572, 3675, 3766], "bonded_neighbours_Å": {"Si81": "F121 1.58, O78 1.60, O57 1.61, O85 1.62", "N109": "H113 1.01, H124 1.01, H117 1.02", "F121": "Si81 1.58", "H122": "O123 0.97", "O123": "H125 0.97, H122 0.97", "H124": "N109 1.01"}, "bader_charges_e": {"Si81": 3.26, "N109": -1.29, "F121": -0.85, "H122": 0.63, "O123": -1.29, "H124": 0.44}, "gap_eV": {"r²SCAN+rVV10": 4.74, "HSE06-D3(BJ)": 5.44}, "dipole_e_Å": 0.8}, {"state": "the surface after the step", "is": "a minimum", "lengths_Å": {"Si81–F121": 1.58}, "bonded_neighbours_Å": {"Si81": "F121 1.58, O78 1.61, O85 1.61, O57 1.61", "F121": "Si81 1.58"}, "bader_charges_e": {"Si81": 3.26, "F121": -0.85}, "gap_eV": {"r²SCAN+rVV10": 5.17, "HSE06-D3(BJ)": 5.86}, "band_edges_from_the_vacuum_eV": {"r²SCAN+rVV10": {"highest_filled": -5.85, "lowest_empty": -0.68}, "HSE06-D3(BJ)": {"highest_filled": -6.61, "lowest_empty": -0.75}}, "dipole_e_Å": 0.97}, {"state": "the first leaving gas", "is": "a molecule of H₂O", "lengths_Å": {"O123–H122": 0.96}, "stiff_vibrations_per_cm": [1635, 3779, 3882], "bonded_neighbours_Å": {"H122": "O123 0.96", "O123": "H122 0.96, H125 0.96"}, "bader_charges_e": {"H122": 0.61, "O123": -1.22}, "homo_lumo_gap_eV": {"r²SCAN+rVV10": 7.2, "HSE06-D3(BJ)": 7.96}}, {"state": "the second leaving gas", "is": "a molecule of NH₃", "lengths_Å": {"N109–H124": 1.01}, "stiff_vibrations_per_cm": [1662, 1664, 3447, 3570, 3571], "bonded_neighbours_Å": {"N109": "H124 1.01, H117 1.01, H113 1.01", "H124": "N109 1.01"}, "bader_charges_e": {"N109": -1.22, "H124": 0.4}, "homo_lumo_gap_eV": {"r²SCAN+rVV10": 6.21, "HSE06-D3(BJ)": 6.75}}]}, "structures": {"about": "Positions in Å of the reacting groups and the atoms that hold them, with the vacuum along +z. The minima and saddles are r²SCAN+rVV10's. The slab is periodic in its plane, so two bonded atoms may be printed a cell apart.", "the path's start": "O57 5.30 11.08 11.65; O78 3.81 13.16 12.36; Si81 5.09 12.25 12.75; O85 6.41 13.17 12.84; N109 4.73 11.60 14.31; H113 3.72 11.43 14.37; H117 5.18 10.70 14.48; F121 3.21 15.02 16.40; H122 3.98 14.44 16.29; O123 5.19 13.56 16.14; H124 5.05 12.80 15.50; H125 5.45 13.16 16.98", "saddle 1": "O57 5.29 11.11 11.67; O78 3.75 13.09 12.34; Si81 5.06 12.29 12.78; O85 6.40 13.16 12.87; N109 4.68 11.30 14.23; H113 3.65 11.37 14.35; H117 4.90 10.30 14.10; F121 4.32 13.84 14.78; H122 5.15 13.32 15.72; O123 5.76 12.65 16.27; H124 5.13 11.67 15.13; H125 5.37 12.60 17.15", "saddle 2": "O57 5.41 10.97 11.97; O78 3.88 13.03 12.51; Si81 5.19 12.22 12.98; O85 6.47 13.20 12.75; N109 3.76 10.53 14.24; H113 2.85 10.11 14.13; H117 4.42 9.75 14.27; F121 5.49 12.15 14.56; H122 8.55 11.78 13.77; O123 8.50 11.81 14.74; H124 3.76 10.97 15.16; H125 7.59 12.13 14.88", "the path's end": "O57 5.33 11.05 11.73; O78 3.86 13.12 12.37; Si81 5.16 12.27 12.76; O85 6.49 13.19 12.84; N109 3.31 9.92 15.83; H113 3.16 9.27 16.59; H117 3.85 9.44 15.11; F121 4.99 11.71 14.23; H122 9.48 11.40 14.24; O123 8.84 11.85 14.81; H124 3.92 10.65 16.18; H125 8.13 12.10 14.21"}, "notes_on_the_results": {"doubts": ["Its top sheet keeps the crystal's tilts. In r²SCAN+rVV10 another pattern of tilts is lower, by 9 meV for each NH₂."]}, "run_times": ["search for the step's paths with the learned potential PET-MAD and D3(BJ) (125 atoms): 6,862 s on 16 vCPUs (AMD EPYC).", "starts for a second search with the learned potential PET-MAD and D3(BJ) (125 atoms): 602 s on 8 vCPUs (AMD EPYC).", "searches for saddles and their ends with a learned potential, and not DFT (125 atoms): 125 s on one shared H100.", "single points on a second search's paths with the learned potential PET-MAD and D3(BJ) (125 atoms): 156 s on 4 vCPUs (AMD EPYC).", "search for the lowest product with the learned potential PET-MAD and D3(BJ), 2 runs (122 to 125 atoms): 317 to 428 s each on 16 vCPUs (AMD EPYC).", "first guesses at the step's saddles with the learned potential PET-MAD and D3(BJ) (122 atoms): 294 s on 16 vCPUs (Intel Xeon).", "relaxations with a learned potential, and not DFT (118 atoms): 12 s on one shared H100.", "checks of the proposed structures with the learned potential PET-MAD and D3(BJ) (122 atoms): 41 s on 8 vCPUs (Intel Xeon).", "search for adsorbed complexes with the learned potential PET-MAD and D3(BJ), 3 runs (125 atoms): 579 to 994 s each on 16 vCPUs (AMD EPYC, Intel Xeon).", "single points of a molecule or a capped cluster in HSE06-D3(BJ), ωB97M-V, r²SCAN+rVV10, in a triple-zeta basis, in PySCF, 11 runs (2 to 15 atoms): 10 to 93 s each on 8 vCPUs (AMD EPYC, Intel Xeon).", "CCSD(T) of a molecule or a capped cluster in a triple-zeta basis, with MP2 in a quadruple-zeta one, in PySCF, 6 runs (2 to 10 atoms): 6 to 47 s each on 8 vCPUs (AMD EPYC).", "CCSD(T) of a molecule or a capped cluster in a triple-zeta basis, with MP2 in a quadruple-zeta one, in PySCF, 5 runs (15 atoms): 168 to 305 s each on 16 vCPUs (AMD EPYC, Intel Xeon)."]}